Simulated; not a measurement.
{"formula": "Na2PtRh2O6", "space_group": "C2/m", "property": "refractive index and optical absorption", "method": {"name": "r²SCAN by independent particles, moved to HSE06's gap, without excitons, local fields, phonons or spin–orbit coupling", "program": "dft", "known_error": "In our tests on 54 crystals with direct gaps over 1.2 eV, it missed the refractive index measured below the gap by 3% on average, while Abbe numbers were about a quarter too high, and absorption near the edge was often only half the measured."}, "notes": ["If p, d or f levels of Pt form a band edge, spin–orbit coupling mixes them, which can brighten a weak or forbidden transition, though not one that parity forbids, and can shrink the spread between polarisations.", "If this gap lies between the filled and the empty d levels of Pt and Rh, excitations within that shell can absorb light far below it.", "The onsets share the error of HSE06's gap. In our tests on 13 compounds of Ru, Rh or Os without moments, to which it gave under 2.3 eV, HSE06's gap was always wider than the measured one, by 0.35 eV on average.", "Coordinates of k are in the reciprocal axes of the conventional cell.", "The remaining notes are on the crystal's structure and ground state.", "In our tests on compounds of Rh, Ir, Pd, Pt or Au with oxygen or a halogen, the gap in r²SCAN was typically 30 to 50% narrower than HSE06's, which may itself be too wide."], "structure": {"cell": {"a": 5.359, "b": 9.275, "c": 5.56, "beta": 109.2}, "sites": [["Na", "4g", 0, 0.1689, 0], ["Pt", "2c", 0, 0, 0.5], ["Rh", "4h", 0, 0.3342, 0.5], ["O", "4i", 0.2618, 0, 0.3055], ["O", "8j", 0.2291, 0.167, 0.6918]], "relaxed_in": "r²SCAN", "starting_structure": "a calculated one from the Alexandria database"}, "values": {"refractive_index_at_long_wavelengths": 2.3, "electronic_permittivity": 5.31, "refractive_index_at_589_nm": 2.42, "refractive_index_at_589_nm_by_polarisation": {"perpendicular to the ab plane": 2.09, "along b": 2.56, "along a": 2.56}, "birefringence_at_long_wavelengths": 0.404, "birefringence_at_589_nm": 0.473, "abbe_number": 14, "onset_of_direct_absorption_at_1_per_μm_eV": 3.2, "onset_above_band_gap_eV": 0.2, "onset_of_direct_absorption_at_10_per_μm_eV": 3.54, "direct_absorption_at_589_nm_per_μm": 0, "efficiency_of_an_ideal_solar_cell_0.5_μm_thick_by_direct_absorption_percent": 2.5}, "ground_state": {"method": "r²SCAN", "program": "dft", "energy_above_hull_meV_per_atom": 19, "magnetic_order": "none"}, "notes_on_the_results": {"notes": ["Every transition is moved up by 1.45 eV, which makes the least direct gap 3.20 eV, as in HSE06. The band gap in HSE06 is 3.01 eV, and without phonons nothing is absorbed between the two.", "The transition across r²SCAN's least direct gap, at a point near k = (0.21, 0.82, 0.27), is weak: its Kane energy 2|p|²/m is 0.11 eV, as a mean over polarisations. The first transition at that point whose mean Kane energy is 1 eV or more lies 2.63 eV higher.", "Some polarisation reaches 1 per μm at 3.20 eV, and at 3.34 eV all of them do, a spread of 0.14 eV. The first polarisation lies at 48° from a and the last at 20° from c, 81° apart.", "Up to 10 eV, the mean ε₂, smoothed by 0.1 eV, has peaks of 4.7 at 4.5 eV, 8.0 at 6.3 eV, 9.0 at 7.5 eV and 8.5 at 8.5 eV.", "Sunlight (AM1.5G) offers 1.8 mA/cm² above the band gap of 3.01 eV, of which a film 500 nm thick on a mirror, with no reflection at its front, absorbs 1.0 by direct transitions. With only the radiative loss of a perfect absorber with that gap, a film's efficiency would be 2.5%.", "Spin–orbit coupling, which is left out, widens the band gap by 0.05 eV, but hardly changes the least direct one."]}, "run_times": {"this_property": ["HSE06 single point with band energies (11 atoms, 84 k-points, bands at 9 k-points): 23 s on 16 vCPUs (Intel Xeon).", "r²SCAN single point with independent-particle optics (11 atoms, 135 k-points, 99 bands, k·p interpolation between the k-points): 83 s on 4 vCPUs (Intel Xeon).", "r²SCAN single point with independent-particle optics (11 atoms, 135 k-points, 1 k-point for the optics, 31 empty bands): 20 s on 4 vCPUs (Intel Xeon).", "Together these used 13 vCPU-minutes."]}}